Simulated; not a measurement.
{"formula": "Fe6NiGaN2", "space_group": "Fm-3m", "property": "magnetocrystalline anisotropy and orbital moments", "method": {"name": "r²SCAN with spin–orbit coupling, by second variation with a local stand-in for r²SCAN's exchange–correlation kernel in the spins' response", "program": "dft", "known_error": "We haven't tested its orbital moments against measurements."}, "notes": ["Orbital moments are means over a site's atoms, within atomic spheres, in second variation, and positive where parallel to the atom's spin.", "The finest k-mesh has 343 points, with 70 empty bands and a smearing of 0.1 eV.", "The remaining notes are on the crystal's structure and ground state.", "r²SCAN can give a metal moments that are too large, or that the real one lacks, and can choose the wrong order."], "values": {"anisotropy_constant_MJ_per_m3": null, "spin_magnetisation_T": 1.65, "orbital_moments_μB": {"spins along a": {"Fe": 0.056, "Ni": 0.085, "N": 0.003}}}, "structure": {"cell": {"a": 7.561}, "sites": [["Fe", "24d", 0, 0.25, 0.25], ["Ni", "4a", 0, 0, 0], ["Ga", "4b", 0.5, 0.5, 0.5], ["N", "8c", 0.25, 0.25, 0.25]], "relaxed_in": "r²SCAN", "starting_structure": "a calculated one, made by putting other elements into a structure from the Materials Project or the Crystallography Open Database and relaxing it with the learned potential PET-OMat"}, "ground_state": {"method": "r²SCAN", "program": "dft", "energy_above_hull_meV_per_atom": 147, "magnetic_order": "ferromagnetic"}, "notes_on_the_results": {"notes": ["Spin–orbit coupling is added to the collinear state by second variation. In r²SCAN the spin moments within atomic spheres are Fe 2.33, Ni 0.84, Ga −0.16, N 0.04 μB.", "The crystal and its order are cubic, so to second order in the coupling no direction is favoured. The fourth-order constant that is left isn't calculated. In a metal it is usually some hundredths of a MJ/m³, but can be much more where an atom has a large orbital moment."]}, "run_times": {"this_property": ["r²SCAN single point with force-theorem magnetic anisotropy (10 atoms, 7×7×7 k-mesh, spin-polarised): 42 s on 4 vCPUs (AMD EPYC)."]}}